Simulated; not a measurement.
{"property": "capture of carriers at a defect's level", "host": "β-Ga₂O₃", "formula": "Ga2O3", "space_group": "C2/m", "defect": "C on a site of O next to an interstitial H", "symbol": "C_O–H_i", "level": "(0/-1)", "lies_on": "site 1 of O's 3 kinds (3 Ga at a mean 1.91 Å in the crystal)", "series": ["Capture at the levels of C_O–H_i in β-Ga₂O₃", "Capture at the (0/-1) level of C_O in β-Ga₂O₃, alone and with a neighbouring defect", "Capture at the (0/-1) level of H_i in β-Ga₂O₃, alone and with a neighbouring defect"], "method": "Every value is calculated by DFT, and not measured, in our plane-wave PAW DFT code. Each is under its method's name: the screened hybrid HSE06; DD-r²SCAN, which is r²SCAN with a share of 1/ε∞ = 0.265 of unscreened exact exchange; the middle-range hybrid HISS; or plain r²SCAN, whose gap is too narrow. The cell has 170 sites, on r²SCAN's lattice, with one mean-value k-point and smooth cutoffs centred on 510 eV (HSE06 and HISS) and 540 eV (DD-r²SCAN and r²SCAN). Each charge's start came from a search of many sites, shapes and spins in r²SCAN and HSE06, on an earlier build. HSE06 relaxed those starts. To find two states that a downhill path joins, one charge's structure is then given the other charge and relaxed. Each method relaxed both states at those spins, and followed each along the line through the minima, with closed shells kept unpolarised. Lower electronic states were searched for at both minima's structures, and not at the other points. The points take a looser SCF tolerance than the default, which moved a test's energy by under 0.2 meV. Where the carrier leaves its orbital on the defect, the difference of the two curves is extended as a straight line. Levels have Kumagai and Oba's correction (Phys. Rev. B 89, 195205), and count from that method's own band edges. The ions beyond the cell are added, as a second vibration that a point charge displaces, to the relaxation energies, Huang–Rhys factors, light, barriers and cross-sections. Cross-sections follow Alkauskas, Yan and Van de Walle (Phys. Rev. B 90, 075202), on each method's anharmonic curves. All take HSE06's electron–phonon coupling with the bands within 26 meV of the edge, uncorrected for the cell's charge, and a point charge's Sommerfeld factor at HSE06's harmonic mean mass. That analysis is by our own code. There is no spin–orbit coupling, dispersion term, vibrational entropy or narrowing of the gap by vibrations.", "lab_check": {"result": "This kind missed most of the marks that were set before it was compared with measurements. Only its levels passed. The figures are HSE06's, mostly for Si, Ge and GaN, and no gate oxide or silicon nitride was checked.", "levels": "Passed in HSE06 and DD-r²SCAN, and missed in the other two. 55 of 57 were found, and missed by 0.13 eV on average (10% of the gap), and by up to 0.67. DD-r²SCAN's missed by 0.13, HISS's by 0.18 and r²SCAN's by 0.28. Differences within a host missed by 0.14 eV, which is 90% of their mean size, though those over 0.2 eV had the right sign in 93% of pairs. The only three in oxides (Ga₂O₃ and ZnO) were all about 0.4 eV too shallow (34 to 71% of their depth). HSE06's gaps of GaN and AlN are 8% too narrow, and the other hybrids' 5 to 16% too wide. Oxides' gaps may be further off.", "relaxation_energies": "Missed. 20 were too large by 0.17 eV on average (53% of the measured mean), as an offset and not a factor, and the other hybrids' were larger still. In GaN about 0.07 eV of that comes from how the measured ones are defined. Changes within a host were good to 28%, and those over 0.1 eV had the right sign in 96% of pairs. Ten phonon energies were 37% too low, largely as they leave out the ions beyond the cell.", "light": "Missed. All 16 energies were too low, by 0.45 eV on average (17%; DD-r²SCAN's missed by 12% and HISS's by 11%) and by up to 1.3 in ZnO, though changes over 0.2 eV within a host all had the right sign. Ten widths in GaN were within 11% on average, but their order was unreliable.", "cross_sections": "Missed badly. 30 of 44 got a value. The 16 that release under three times their relaxation energy were off by a median factor of 10, and by up to 10⁵. The other 14 were off by a median factor of about 6,000, and by up to 10¹⁰ or more, nearly all too low, as were all 7 at attractive centres.", "barriers": "Missed. The cross-sections' own had a value for only 11, which missed by 0.02 eV on average, or as much as their size. Of the 16 classical barriers on the curves, 8 were under 0.1 eV, and the rest were 0.12 to 2.3 eV. So a high barrier or a small cross-section here doesn't show that the real capture is slow."}, "known_error": "A random sample, of 69 levels of 25 defects, was repeated in HSE06 in a cell about twice as large, at one k-point. In gaps over 2 eV the levels moved by 0.3% of the gap on average, the relaxation energies by 1.5% of their mean and the barriers by 5% of theirs. In narrower gaps those were 1.3%, 7% and 27%, the last mostly in a few cases. Cross-sections typically moved under twofold, but at worst by over 10⁵ (in Ge). By the later, fuller set of those repeats, about one in nine distances between the minima, and one in seven Huang–Rhys factors, moved by 10% or more. Searching 26 crossings in all coordinates changed their barriers by about 20% of their mean, and lowered 5 by over 0.1 eV. In a small cell, VASP's HSE06 repeated 172 sums of the two relaxation energies to 0.3% of their mean in the wider gaps, and to 0.5% in the narrower. In one more it ended in another electronic state, and was 55% higher. A barrier that rests on an extended curve is rough. Searching 61 defects again, with three times the random moves, found a lower state at 7 of their 183 stable charges (4%).", "definitions": "Q is the mass-weighted distance along the straight line from the higher charge's minimum (x = 0) to the lower's (x = 1). A charge's relaxation energy is its energy at the other's structure above its own minimum. Its phonon energy is from the cell's curvature along Q about that minimum, and its Huang–Rhys factor counts the phonons in its relaxation. A barrier on the curves is the least classical energy at which the two states meet, with the carrier at its band's edge. Tunnelling or a crossing off the line can make a real activation energy far lower, and a repulsive centre's field adds to it. Marcus's is (released − λ)²/4λ, for the mean relaxation energy λ, where the two are within twofold. A capture is inverted if it releases more than the final charge's relaxation energy. Light's energies are vertical ones, between the level and that band's edge. They're given where they lie in the gap and both charges keep the carrier on the defect, and don't show that it glows. A width is at half height, for a Gaussian. It takes one vibration along the line for all those in the cell, and so is narrower than they would give wherever soft and stiff ones both take part. A cross-section is for direct capture by many phonons alone, into one final structure, and is the coefficient over √(3kT/m), with the density-of-states mass. It leaves out capture through excited or hydrogen-like states, other vibrations, Auger capture and light, so a real one can be far larger. The carrier is taken to be in its band, though many oxides trap holes by themselves. A host's atom between the sites, with an empty site beside it, has sometimes just swung aside by about 1 Å, with its bonds whole. A small v is a vacancy.", "notes_with_values_in_HSE06_unless_they_name_another_method": ["In this host HSE06 traps a hole with no defect, about 0.24 eV from its band's edge. So a defect binds one only by as much as its level is deeper than that.", "Some of these results are doubtful; see the notes after them."], "band_gap_eV": {"HSE06": 4.21, "DD-r²SCAN": 5.54, "HISS": 5.39, "r²SCAN": 3.02}, "level_above_valence_band_eV": {"HSE06": 2.45, "DD-r²SCAN": 3.26, "HISS": 3.12, "r²SCAN": 1.7}, "distance_between_the_minima_u½Å": {"HSE06": 2.25, "DD-r²SCAN": 2.34, "HISS": 2.4, "r²SCAN": 2.14}, "longest_move_of_an_atom_Å": {"HSE06": 0.14, "DD-r²SCAN": 0.15, "HISS": 0.15, "r²SCAN": 0.13}, "part_of_each_relaxation_energy_from_ions_beyond_the_cell_eV": 0.3, "states": [{"charge": 0, "net_spin_μB": 1, "relaxation_energy_eV": {"HSE06": 1.09, "DD-r²SCAN": 1.18, "HISS": 1.23, "r²SCAN": 0.97}, "phonon_energy_meV": {"HSE06": 36, "DD-r²SCAN": 37, "HISS": 37, "r²SCAN": 35}, "Huang_Rhys_factor": {"HSE06": 26.0, "DD-r²SCAN": 28.0, "HISS": 29.0, "r²SCAN": 23.0}}, {"charge": -1, "net_spin_μB": 0, "relaxation_energy_eV": {"HSE06": 1.15, "DD-r²SCAN": 1.24, "HISS": 1.29, "r²SCAN": 1.05}, "phonon_energy_meV": {"HSE06": 39, "DD-r²SCAN": 39, "HISS": 39, "r²SCAN": 38}, "Huang_Rhys_factor": {"HSE06": 26.0, "DD-r²SCAN": 28.0, "HISS": 29.0, "r²SCAN": 24.0}}], "electron_capture": {"reaction": "C_O–H_i(0) + e⁻ → C_O–H_i(-1)", "centre": "neutral", "energy_released_eV": {"HSE06": 1.76, "DD-r²SCAN": 2.28, "HISS": 2.27, "r²SCAN": 1.32}, "barrier_on_the_curves_eV": {"HSE06": 0.08, "r²SCAN": 0.02}, "Marcus's_barrier_eV": {"HSE06": 0.09, "DD-r²SCAN": 0.23, "HISS": 0.2, "r²SCAN": 0.02}, "emitted_light_eV": {"HSE06": 0.6, "DD-r²SCAN": 1.04, "HISS": 0.98, "r²SCAN": 0.27}, "its_width_at_0_K_eV": {"DD-r²SCAN": 0.57, "HISS": 0.58}, "absorbed_light_that_frees_the_carrier_eV": {"HSE06": 2.84, "DD-r²SCAN": 3.46, "HISS": 3.51, "r²SCAN": 2.28}, "doubts_on_the_cross_section": "The coupling along the line is very weak, as it is where symmetry forbids it, so other vibrations, or a band just past the edge, may carry the capture. With the coupling at C_O–H_i(0) instead, HSE06 gives 4.2e-21 cm².", "direct_multiphonon_cross_section_at_300_K_cm²": {"HSE06": 2e-19, "DD-r²SCAN": 7.5e-21, "HISS": 1.6e-20, "r²SCAN": 8.8e-19}, "its_range_among_the_hybrids_in_decades": 1.4, "in_HSE06": {"coupling_eV_per_u½Å": 0.0005, "coupling_taken_at": "C_O–H_i(-1)", "Sommerfeld_factor_at_300_K": 1.0, "coefficient_at_300_K_cm³_per_s": 4.6e-12, "cross_section_cm²": {"150 K": 1.8e-19, "450 K": 2.5e-19}, "its_activation_energy_near_300_K_eV": 0.01}}, "hole_capture": {"reaction": "C_O–H_i(-1) + h⁺ → C_O–H_i(0)", "centre": "attractive", "energy_released_eV": {"HSE06": 2.45, "DD-r²SCAN": 3.26, "HISS": 3.12, "r²SCAN": 1.7}, "barrier_rests_on_an_extended_curve_in": "HSE06, DD-r²SCAN and HISS", "Marcus's_barrier_eV": {"HSE06": 0.4, "DD-r²SCAN": 0.87, "HISS": 0.68, "r²SCAN": 0.12}, "emitted_light_eV": {"HSE06": 1.37, "DD-r²SCAN": 2.08, "HISS": 1.89, "r²SCAN": 0.74}, "its_width_at_0_K_eV": {"HSE06": 0.53, "DD-r²SCAN": 0.55, "HISS": 0.56, "r²SCAN": 0.5}, "absorbed_light_that_frees_the_carrier_eV": {"HSE06": 3.6, "DD-r²SCAN": 4.5, "HISS": 4.41, "r²SCAN": 2.76}, "doubts_on_the_cross_section": "An attractive centre often captures much faster through its hydrogen-like states.", "direct_multiphonon_cross_section_at_300_K_cm²": {"HSE06": 5.9e-19, "DD-r²SCAN": 1.7e-23, "HISS": 8.6e-22, "r²SCAN": 5.9e-16}, "its_range_among_the_hybrids_in_decades": 4.5, "in_HSE06": {"coupling_eV_per_u½Å": 0.0066, "coupling_taken_at": "C_O–H_i(0)", "Sommerfeld_factor_at_300_K": 28.0, "coefficient_at_300_K_cm³_per_s": 3.6e-12, "cross_section_cm²": {"150 K": 2.3e-19, "450 K": 2.3e-18}, "its_activation_energy_near_300_K_eV": 0.07}}, "agreement_between_methods": {"the_level_lies": {"in the gap's upper half": "HSE06, DD-r²SCAN, HISS and r²SCAN"}, "the_lower_barrier_on_the_curves_is": {"the electron's": "HSE06, DD-r²SCAN, HISS and r²SCAN"}, "the_electron's_capture_is": {"inverted": "HSE06, DD-r²SCAN, HISS and r²SCAN"}, "the_hole's_capture_is": {"inverted": "HSE06, DD-r²SCAN, HISS and r²SCAN"}, "range_of_λ_among_the_hybrids_as_percent_of_its_mean": 12}, "atoms_in_HSE06": {"orbital_that_takes_the_carrier": "By Löwdin's projections at x = 0.5 and one k-point, which can make like atoms differ, it has 55% on C1 (mostly p), 7% on Ga3 (mostly p) and 7% on Ga2 (mostly p), and 2% on the half of the atoms that is furthest from the defect.", "bonds_and_near_distances_that_change_most_Å_from_0_to_-1": ["Ga3–C1 2.093 → 1.944", "Ga2–C1 2.089 → 1.945", "Ga3–O3 2.077 → 2.199", "Ga2–O3 2.076 → 2.184", "Ga2–O5 2.023 → 2.114", "O4–Ga3 2.019 → 2.104"], "columns": "atom | place at x = 0, in Å from the defect's middle | move to x = 1, in Å | moments at x = 0 and 1, in μB | Bader charges likewise", "nearest_atoms": ["C1 | -0.54 0.00 0.05 | -0.02 0.00 0.08 | 0.53 0.00 | -0.95 -1.21", "H1 | 0.54 0.00 -0.05 | -0.01 0.00 0.07 | 0.03 0.00 | -0.02 -0.08", "Ga1 | -1.20 0.00 -1.75 | 0.03 0.00 0.09 | 0.03 0.00 | 1.79 1.74", "Ga2 | -1.06 -1.52 1.38 | 0.04 0.01 -0.13 | 0.08 0.00 | 1.94 1.85", "Ga3 | -1.06 1.52 1.38 | 0.04 0.00 -0.14 | 0.08 0.00 | 1.94 1.85", "Ga4 | 2.21 1.54 0.71 | -0.01 0.00 0.01 | 0.00 0.00 | 1.97 1.97", "Ga5 | 2.21 -1.53 0.71 | -0.01 0.00 0.01 | 0.00 0.00 | 1.97 1.97", "O3 | -1.20 0.00 2.79 | 0.02 -0.01 0.03 | 0.01 0.00 | -1.35 -1.35", "O4 | -1.21 3.03 2.72 | 0.01 0.01 -0.03 | 0.00 0.00 | -1.35 -1.35", "O5 | -1.20 -3.03 2.73 | 0.01 -0.02 -0.02 | 0.00 0.00 | -1.35 -1.34"]}, "curves_in_HSE06": {"columns": "x | Q in u½Å | the cell's energy in eV above its own minimum, of C_O–H_i(0) | of C_O–H_i(-1). Brackets mark a point that the curve leaves out, as one charge's electrons are changing their state there or before it, and a dash one that wasn't obtained.", "points": ["-1.87 | -4.20 | 2.591 | (5.746)", "-1.36 | -3.06 | 1.393 | (4.266)", "-0.88 | -1.98 | 0.596 | 2.851", "-0.42 | -0.95 | 0.138 | 1.686", "0.00 | 0.00 | 0.000 | 0.856", "0.25 | 0.56 | 0.049 | 0.489", "0.50 | 1.13 | 0.197 | 0.220", "0.75 | 1.69 | 0.444 | 0.056", "1.00 | 2.25 | 0.789 | 0.000", "1.40 | 3.15 | 1.535 | 0.145", "1.81 | 4.07 | (2.420) | 0.605", "2.22 | 5.01 | – | 1.403", "2.66 | 5.99 | – | 2.600"]}, "host_crystal": {"primitive_cell_Å": ["0.0000 3.0398 0.0000", "-1.3888 0.0000 5.6410", "6.1283 -1.5199 0.0022"], "supercell_matrix": [[-2, -2, -1], [-4, 1, 0], [1, -1, -2]], "nearest_image_Å": 12.6, "means_over_directions_in_r²SCAN": {"optical_permittivity": 3.78, "static_permittivity": 11.0, "mean_longitudinal_optical_phonon_meV": 80}, "masses_of_one_band_and_valley_in_HSE06": {"electron": {"density_of_states": 0.27, "harmonic_mean": 0.27}, "hole": {"density_of_states": 3.7, "harmonic_mean": 3.6}}}, "notes_on_the_results": {"notes_with_values_in_HSE06_unless_they_name_another_method": ["C_O–H_i(0) is never the lowest charge (a negative U), by at least 0.17 eV: +1 and -1 are equal at 2.62 eV from the valence band's edge, though their lowest states and its own aren't all on one kind of site."]}, "run_times": ["HSE06 relaxation and search for lower electronic states in our DFT code, 3 runs (171 atoms): 21 to 25 s each on one H100.", "HSE06 in our DFT code: both charges' relaxations, the points of both curves, and the searches for lower electronic states (171 atoms): 199 s on one H100.", "HSE06 relaxation of the perfect supercell, and band edges in the primitive cell, in our DFT code (170 atoms): 19 s on one H200.", "HSE06 electron–phonon couplings with the band edges in our DFT code (171 atoms): 167 s on one H100.", "DD-r²SCAN in our DFT code: both charges' relaxations, the points of both curves, and the searches for lower electronic states (171 atoms): 250 s on one H100.", "DD-r²SCAN relaxation of the perfect supercell, and band edges in the primitive cell, in our DFT code (170 atoms): 17 s on one H200.", "HISS in our DFT code: both charges' relaxations, the points of both curves, and the searches for lower electronic states (171 atoms): 261 s on one H100.", "HISS relaxation of the perfect supercell, and band edges in the primitive cell, in our DFT code (170 atoms): 51 s on one H200.", "r²SCAN in our DFT code: both charges' relaxations, the points of both curves, and the searches for lower electronic states (171 atoms): 958 s on 32 vCPUs (AMD EPYC 9755).", "r²SCAN relaxation of the perfect supercell, and band edges in the primitive cell, in our DFT code (170 atoms): 20 s on 32 vCPUs (AMD EPYC)."]}